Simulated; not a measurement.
{"material": "La2Ni2In", "space_group": "P4/mbm (127)", "method": "Plane-wave PAW DFT in our DFT code, on a perfect, fully ordered crystal, which may really be disordered, or stable only at another pressure or temperature. The main method, r²SCAN, relaxed it at 0 K within its space group, and searched its primitive cell for a lower electronic or magnetic state. Its Fermi surface is in r²SCAN, PBEsol, LAK (the meta-GGA of Lebeda, Aschebrock and Kümmel), HSE06 and r²SCAN with spin–orbit coupling, all from that structure and any moments, with no further search. Spin–orbit coupling is left out unless it's named. The interpolated bands were cut into sheets at a row of energies, for a thermal mean at 295 K, and Chambers's formula was summed over the electrons' semiclassical orbits on them, without magnetic breakdown. Except in any section on phonons, the scattering isn't calculated. Every state is assumed to have either the same mean free path λ or the same relaxation time, whose size then cancels from the weak-field Hall coefficient. In r²SCAN, PBEsol, LAK, HSE06 and r²SCAN with spin–orbit coupling the sheets are the program's coarser ones, since the run with the usual ones failed. The Hall tensors for assumed scattering in r²SCAN, PBEsol, LAK, HSE06 and r²SCAN with spin–orbit coupling, at 295 K, and any bands' parts of them, come instead from further runs, in which our own code summed the weak-field limit of Chambers's formula over the sheets' triangles, with no orbits. Those sheets were cut at the usual accuracy.", "definitions": "The Hall tensor R is that of E = (R B) × J, and is negative for electrons. Its mean is a third of its trace. The Hall density is 1/|eR|, from that mean, and counts the carriers only for a single round pocket. ρλ is the resistivity times an equal path, and its mean is that of the mean conductivity. The Hall mobility is the size of the mean R over the mean resistivity, so in an anisotropic metal it mixes directions. It's left out where the anisotropy is extreme, or puts it above the mobility for every choice of axes. The ballistic conductance is per area of the named plane. x lies along a, y in the plane of a and b, and z at right angles to both.", "tests": "Our tests, as shares of a Hall tensor's largest component (or of 0.5e-10 m³/C, if that is more), for assumed scattering: in the main method, finer meshes and sheets moved about 4,000 metals' tensors at 0 K by a median 0.3%, about one in 100 by over 10%, and the worst by 56%. Our own sum over the triangles stands in for the orbits where the usual sheets failed, where ρλ differs over tenfold between directions, or where the tensors at 0 and 295 K lie very far apart. In PBEsol, VASP with BoltzTraP2 repeated 131 cells of up to 8 atoms within a median 2.5% for equal paths and 5% for equal times, though a tenth were over about 20% off, and the worst 73%. The finer settings moved the mean transverse magnetoresistance at 100 T nm by a median 0.3% of itself and up to 20%, where it's over 0.001%. HSE06's k-mesh is twice as coarse as the others', and neither it nor the phonons' meshes were tested.", "lab_check": "Our Hall coefficients missed their lab check, which was fixed beforehand for equal paths. In 15 nonmagnetic compounds at room temperature, two of them silicides and none an aluminide, the main method's differed from the measured ones by a median 59%, with one sign wrong, and 5 of 14 elements' signs were wrong too. For equal times the compounds' differed by 57%, with no sign wrong. With the phonons' own scattering they differed by 39%, with no sign wrong, in the 14 that gave a value. Most of the measurements are of films or were read off figures, and three doubtful ones were left out. Other studies of three of our worst misses, which we looked for only afterwards, differ from those used by up to tenfold and lie nearer to ours, so these figures may overstate our errors up to twofold.", "series": ["Crystals in P4/mbm with 2 In, 4 Ni and 4 X in the primitive cell: Hall coefficients", "Crystals in P4/mbm with 2 In, 4 La and 4 X in the primitive cell: Hall coefficients"], "doubts": ["Some of these results are doubtful; see the notes after them."], "with_the_phonons'_scattering": "Its phonons weren't calculated, so its stability is unchecked too.", "Hall_coefficient_at_295_K_for_assumed_scattering_1e-10_m3_C": {"r²SCAN": {"equal_mean_free_paths": {"field along a": 2.42, "field along c": 0.977, "mean": 1.94}, "equal_relaxation_times": {"field along a": 0.216, "field along c": -0.802, "mean": -0.124}}, "PBEsol": {"equal_mean_free_paths": {"field along a": 2.04, "field along c": 1.03, "mean": 1.71}, "equal_relaxation_times": {"field along a": -0.648, "field along c": -0.911, "mean": -0.735}}, "LAK": {"equal_mean_free_paths": {"field along a": 2.52, "field along c": 1.5, "mean": 2.18}, "equal_relaxation_times": {"field along a": 0.581, "field along c": -0.348, "mean": 0.272}}, "HSE06": {"equal_mean_free_paths": {"field along a": 2.46, "field along c": 2.16, "mean": 2.36}, "equal_relaxation_times": {"field along a": 1.05, "field along c": -0.071, "mean": 0.674}}, "r²SCAN with spin–orbit coupling": {"equal_mean_free_paths": {"field along a": 2.37, "field along c": 1.24, "mean": 1.99}, "equal_relaxation_times": {"field along a": -0.056, "field along c": -0.995, "mean": -0.369}}}, "its_mean_for_equal_paths": {"sign": "All 5 methods with a value have it positive, though they share that assumption.", "range_across_methods_1e-10_m3_C": 0.65, "as_percent_of_their_mean_size": 32.0, "equal_times_give_the_opposite_sign_in": ["r²SCAN", "PBEsol", "r²SCAN with spin–orbit coupling"]}, "from_that_mean": {"LAK": {"sign": "as of holes", "Hall_density_1e22_per_cm3": 2.86, "Hall_density_per_atom": 0.645, "Hall_mobility_for_each_nm_of_path_cm2_V_s": 1.36}, "HSE06": {"sign": "as of holes", "Hall_density_1e22_per_cm3": 2.64, "Hall_density_per_atom": 0.597, "Hall_mobility_for_each_nm_of_path_cm2_V_s": 1.41}}, "by_band_in_r²SCAN_for_equal_paths": {"about": "The bands near the Fermi level, upwards in energy, but for those with next to no part. Two that a screw axis sticks together on a face of the zone count as one.", "bands": [{"percent_of_the_conductivity": 29.4, "part_of_the_mean_Hall_coefficient_1e-10_m3_C": 1.37}, {"percent_of_the_conductivity": 45.0, "part_of_the_mean_Hall_coefficient_1e-10_m3_C": 2.09}, {"percent_of_the_conductivity": 25.5, "part_of_the_mean_Hall_coefficient_1e-10_m3_C": -1.52}]}, "magnetoresistance": {"about": "The rise of the resistivity in a field, in % and to no finer than 0.001, for equal paths. It depends only on the field times the path. A mean is over fields and currents along x, y and z. These values have no lab check.", "transverse_mean": {"r²SCAN": {"100 T nm": 3.2, "1000 T nm": 65.0}, "PBEsol": {"100 T nm": 3.5, "1000 T nm": 69.0}, "LAK": {"100 T nm": 3.2, "1000 T nm": 64.0}, "HSE06": {"100 T nm": 3.4, "1000 T nm": 70.0}, "r²SCAN with spin–orbit coupling": {"100 T nm": 4.2, "1000 T nm": 82.0}}, "longitudinal_mean": {"r²SCAN": {"100 T nm": 1.7, "1000 T nm": 25.0}, "PBEsol": {"100 T nm": 1.8, "1000 T nm": 26.0}, "LAK": {"100 T nm": 1.7, "1000 T nm": 24.0}, "HSE06": {"100 T nm": 1.4, "1000 T nm": 22.0}, "r²SCAN with spin–orbit coupling": {"100 T nm": 1.4, "1000 T nm": 20.0}}, "in_r²SCAN_at_100_T_nm": {"field along x": {"current along x": 2.2, "current along y": 4.5, "current along z": 1.6}, "field along y": {"current along x": 4.5, "current along y": 2.2, "current along z": 1.6}, "field along z": {"current along x": 3.5, "current along y": 3.5, "current along z": 0.84}}}, "Fermi_surface": {"r²SCAN": {"rho_lambda_1e-16_ohm_m2": {"along a": 17.4, "along c": 13.2, "mean": 15.8}, "mean_speed_1e5_m_s": 4.24, "ballistic_conductance_1e15_S_m2": {"(001)": 0.505, "(100)": 0.423, "(110)": 0.439, "(101)": 0.51, "(111)": 0.51}}, "PBEsol": {"rho_lambda_1e-16_ohm_m2": {"along a": 17.9, "along c": 13.5, "mean": 16.1}, "mean_speed_1e5_m_s": 3.89, "ballistic_conductance_1e15_S_m2": {"(001)": 0.495, "(100)": 0.417, "(110)": 0.425, "(101)": 0.499, "(111)": 0.497}}, "LAK": {"rho_lambda_1e-16_ohm_m2": {"along a": 17.9, "along c": 13.4, "mean": 16.1}, "mean_speed_1e5_m_s": 4.27, "ballistic_conductance_1e15_S_m2": {"(001)": 0.498, "(100)": 0.412, "(110)": 0.43, "(101)": 0.502, "(111)": 0.502}}, "HSE06": {"rho_lambda_1e-16_ohm_m2": {"along a": 18.2, "along c": 14.4, "mean": 16.7}, "mean_speed_1e5_m_s": 4.96, "ballistic_conductance_1e15_S_m2": {"(001)": 0.471, "(100)": 0.403, "(110)": 0.42, "(101)": 0.474, "(111)": 0.476}}, "r²SCAN with spin–orbit coupling": {"rho_lambda_1e-16_ohm_m2": {"along a": 18.6, "along c": 13.1, "mean": 16.3}, "mean_speed_1e5_m_s": 4.1, "ballistic_conductance_1e15_S_m2": {"(001)": 0.501, "(100)": 0.399, "(110)": 0.415, "(101)": 0.504, "(111)": 0.502}}}, "at_0_K": {"Hall_coefficient_1e-10_m3_C": {"r²SCAN": {"equal_mean_free_paths": {"field along a": 2.15, "field along c": 1.26, "mean": 1.86}, "equal_relaxation_times": {"field along a": 0.056, "field along c": -0.565, "mean": -0.151}}}, "largest_change_of_a_component_with_finer_meshes_and_sheets_in_r²SCAN": {"equal_mean_free_paths": {"1e-10_m3_C": 0.014, "percent_of_the_largest_component": 0.7}, "equal_relaxation_times": {"1e-10_m3_C": 0.016, "percent_of_the_largest_component": 2.8}}}, "copper_calculated_likewise": {"Hall_coefficient_at_295_K_1e-10_m3_C": {"with_the_phonons'_scattering": {"r²SCAN": -0.399, "PBEsol": -0.389, "RPBE": -0.477}, "equal_mean_free_paths": {"r²SCAN": -0.357, "PBEsol": -0.358, "LAK": -0.35, "HSE06": -0.375}, "equal_relaxation_times": {"r²SCAN": -0.452, "PBEsol": -0.453, "LAK": -0.444, "HSE06": -0.472}}, "transverse_magnetoresistance_at_100_T_nm_percent": {"r²SCAN": 0.027, "PBEsol": 0.027, "LAK": 0.027, "HSE06": 0.028}}, "structure_in_r²SCAN": {"conventional_cell": {"lengths_A": [7.6183, 7.6183, 3.8883], "angles_deg": [90.0, 90.0, 90.0]}, "primitive_vectors_A": [[7.6183, 0.0, 0.0], [0.0, 7.6183, 0.0], [0.0, 0.0, 3.8883]], "fractional_sites": [["La", 0.1779, 0.6779, 0.0], ["La", 0.8221, 0.3221, 0.0], ["La", 0.3221, 0.1779, 0.0], ["La", 0.6779, 0.8221, 0.0], ["Ni", 0.3834, 0.8834, 0.5], ["Ni", 0.6166, 0.1166, 0.5], ["Ni", 0.1166, 0.3834, 0.5], ["Ni", 0.8834, 0.6166, 0.5], ["In", 0.0, 0.0, 0.5], ["In", 0.5, 0.5, 0.5]]}, "notes_on_the_results": {"doubts": ["In HSE06 the program warned of a possible lower state, with a gap or unpaired spins, though true metals can get that warning too. None was searched for.", "The mean Hall coefficient's sign depends on the scattering: r²SCAN's for equal paths is the opposite of that for equal times, and so may be wrong."]}, "run_times": ["r²SCAN relaxation of the crystal, with a search for lower electronic states, in our DFT code (10 atoms): 254 s on 32 vCPUs (Intel Xeon).", "r²SCAN Fermi sheets at 295 K, with their orbits in a magnetic field, in our DFT code, in which at least one calculation stopped for want of memory: 98 s on 16 vCPUs (Intel Xeon).", "r²SCAN Fermi sheets at 295 K, with their orbits in a magnetic field, in our DFT code (10 atoms): 60 s on 16 vCPUs (Intel Xeon).", "r²SCAN Fermi sheets at 0 K, with their orbits in a magnetic field, in our DFT code, 2 runs (10 atoms): 26 to 81 s each on 16 vCPUs (AMD EPYC, Intel Xeon).", "PBEsol Fermi sheets at 295 K, with their orbits in a magnetic field, in our DFT code, in which at least one calculation stopped for want of memory: 87 s on 16 vCPUs (Intel Xeon).", "PBEsol Fermi sheets at 295 K, with their orbits in a magnetic field, in our DFT code (10 atoms): 38 s on 16 vCPUs (AMD EPYC).", "LAK Fermi sheets at 295 K, with their orbits in a magnetic field, in our DFT code, in which at least one calculation stopped for want of memory: 109 s on 16 vCPUs (Intel Xeon).", "LAK Fermi sheets at 295 K, with their orbits in a magnetic field, in our DFT code (10 atoms): 55 s on 16 vCPUs (Intel Xeon).", "HSE06 Fermi sheets at 295 K, with their orbits in a magnetic field, in our DFT code, in which at least one calculation stopped for want of memory: 155 s on 16 vCPUs (Intel Xeon).", "HSE06 Fermi sheets at 295 K, with their orbits in a magnetic field, in our DFT code (10 atoms): 46 s on 16 vCPUs (AMD EPYC).", "r²SCAN with spin–orbit coupling Fermi sheets at 295 K, with their orbits in a magnetic field, in our DFT code, in which at least one calculation stopped for want of memory: 558 s on 16 vCPUs (Intel Xeon).", "r²SCAN with spin–orbit coupling Fermi sheets at 295 K, with their orbits in a magnetic field, in our DFT code (10 atoms): 154 s on 16 vCPUs (Intel Xeon).", "r²SCAN Fermi sheets at 295 K, for the sum over their triangles, in our DFT code, 2 runs (10 atoms): 32 to 385 s each on 16 vCPUs (AMD EPYC, Intel Xeon).", "PBEsol Fermi sheets at 295 K, for the sum over their triangles, in our DFT code, 2 runs (10 atoms): 28 to 344 s each on 16 vCPUs (AMD EPYC, Intel Xeon).", "LAK Fermi sheets at 295 K, for the sum over their triangles, in our DFT code, 2 runs (10 atoms): 61 to 186 s each on 16 vCPUs (AMD EPYC, Intel Xeon).", "HSE06 Fermi sheets at 295 K, for the sum over their triangles, in our DFT code, 2 runs (10 atoms): 80 to 420 s each on 16 vCPUs (AMD EPYC).", "r²SCAN with spin–orbit coupling Fermi sheets at 295 K, for the sum over their triangles, in our DFT code, 2 runs (10 atoms): 147 to 1,942 s each on 16 vCPUs (Intel Xeon)."]}